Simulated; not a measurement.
{"formula": "W3MoS8", "space_group": "P-6m2", "property": "point defect", "of": {"defect": "S vacancy", "site": ["S", "2h", "1/3", "2/3", 0.4376]}, "method": {"name": "HSE06 supercell at one k-point, with the atoms relaxed from where r²SCAN+rVV10 left them after a search in PBEsol, and corrected for its size, with r²SCAN+rVV10's changes of energy in a larger supercell of 228 atoms", "program": "VASP 6.6.1, with our DFT code for the band gap and the permittivities, and pydefect 0.10.1 for the correction", "known_error": "Seven anion vacancies' levels were 0.5 eV from measured ones on average; those tests had no larger supercell and no relaxation in the hybrid."}, "notes": ["An element's sites are numbered in the order in which the structure lists them."], "caution": "Some of these results are doubtful; see the notes after them.", "values": {"stable_charges": null, "transition_levels": null}, "structure": {"cell": {"a": 3.171, "c": 24.954}, "sites": [["W", "1a", 0, 0, 0], ["W", "2h", "1/3", "2/3", 0.2503], ["Mo", "1b", 0, 0, 0.5], ["S", "2g", 0, 0, 0.1877], ["S", "2g", 0, 0, 0.3129], ["S", "2h", "1/3", "2/3", 0.0626], ["S", "2h", "1/3", "2/3", 0.4376]], "relaxed_in": "r²SCAN+rVV10", "starting_structure": "an ordered model of a disordered alloy, made by putting other elements into a structure from the Materials Project or the Crystallography Open Database and relaxing it with the learned potential PET-OMat"}, "ground_state": {"method": "r²SCAN+rVV10", "program": "our DFT code", "energy_above_hull_meV_per_atom": 0, "magnetic_order": "none"}, "notes_on_the_results": {"notes": ["Charges from +2 to −2 were calculated, in a supercell of 108 atoms whose images lie 9.5 Å apart. There, at one mean-value k-point, away from Γ, VASP relaxed 27 defect structures with PBEsol, and then, with r²SCAN+rVV10, the best at each charge that the defect held. A relaxation stops, often at its first step in the second functional, once it is predicted to gain under 4 meV more in the first or 8 meV in the second, and that gain is counted. One that runs out of steps may have up to 50 meV left. The size correction (after Kumagai and Oba) uses a static permittivity taken as 5.5 to 13.7 by axis. In our DFT code's perturbation theory with r²SCAN a polar vibration is too near zero in frequency to fix the permittivity, and that vibration is taken as real and very soft. Each of three sites of S had its own search through the charges. The numbers here are for the site S4, on which the defect costs least in r²SCAN+rVV10, to within 0.1 eV, in mid-gap. Of the four sites that S has, only three were calculated.", "VASP then relaxed the perfect cell and three of the defect's structures in HSE06, on the same lattice but without dispersion forces. The perfect cell's atoms moved by up to 0.02 Å, which gained 0.33 eV, and the defect's structures were given the same moves beforehand. The valence-band top is the perfect cell's highest level, moved by r²SCAN's step from its k-point to the true top. The gap of 1.23 eV is HSE06's by our DFT code on r²SCAN's structure, less the 0.08 eV by which relaxing narrowed it at the cell's k-point. These values leave out spin–orbit coupling, which narrows the ground state's gap by 0.02 eV.", "With r²SCAN+rVV10, VASP also relaxed the states that are stable or nearly so in a larger supercell, of 228 atoms whose images lie 13.8 Å apart, and corrected them likewise. That changed their energies by −0.08 eV at 0, −0.16 eV at −1 and +0.16 eV at −2. HSE06 wasn't run in that cell, and its energies at those charges are given the same changes.", "Its levels in HSE06 aren't settled, since not every run finished soundly.", "Counting from the valence-band top, the study from r²SCAN+rVV10's energies, in HSE06's gap of 1.31 eV on r²SCAN's structure, has (0/−1) at 0.82 eV.", "These further numbers aren't settled. By HSE06's own states, at 0 and −1, (0/−1) lies 0.50 eV below the conduction-band bottom.", "The remaining notes are on the crystal's structure and ground state.", "At its size, the gap in r²SCAN+rVV10 is typically 20 to 40% too narrow, by our tests, and can be under half the real one."]}, "run_times": {"this_property": ["Our DFT code, r²SCAN single point, 2 runs (12 atoms): 8 s (49 k-points) and 18 s (288 k-points) on 4 vCPUs (AMD EPYC).", "Our DFT code, r²SCAN single point with band energies (12 atoms, 200 k-points, bands at 91 k-points): 10 s on 16 vCPUs (AMD EPYC).", "Our DFT code, r²SCAN single point with band energies, 2 runs (12 atoms): 12 s (162 k-points, bands at 4 k-points) and 16 s (200 k-points, bands at 13 k-points) on 4 vCPUs (AMD EPYC).", "Our DFT code, HSE06 single point with band energies (12 atoms, 162 k-points, bands at 1 k-point): 61 s on 16 vCPUs (AMD EPYC).", "Our DFT code, HSE06 single point (12 atoms, 162 k-points): 59 s on 16 vCPUs (AMD EPYC).", "Our DFT code, r²SCAN DFPT Γ-point phonons, permittivity and Born charges with their ground state (12 atoms, 162 k-points, 162-point k-mesh for the density and further k-points of its own for the field's response): 52 s on 16 vCPUs (AMD EPYC).", "pydefect, finite-size charge corrections, 30 runs: 2 to 4 s each on 4 vCPUs, summing to 84 s.", "Its runs, timed or not, include those on the perfect crystal, and the semilocal search for the defect's structures."]}}